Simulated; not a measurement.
{"formula": "Y2RhIrIn4", "space_group": "Amm2", "property": "plasma frequency and Fermi velocity", "method": {"name": "r²SCAN", "program": "The DFT code and BoltzTraP2 26.3.1", "known_error": "In our tests on 28 metals, its plasma frequencies missed the measured ones by 13% in the median and were mostly too high, most of all in the magnets Fe and FeSn, at 1.7 and 2.6 times the measured."}, "notes": ["BoltzTraP2 interpolated the bands from 560 irreducible k-points. The sums over the Fermi surface are at 300 K, without spin–orbit coupling. The plasma frequency is Drude's, unscreened. All electrons are taken to have one mean free path λ, which isn't calculated. Correlations that make electrons heavier are left out."], "structure": {"cell": {"a": 7.875, "b": 4.331, "c": 10.201}, "sites": [["Y", "2a", 0, 0, 0], ["Y", "2b", 0.5, 0, 0.1392], ["Rh", "2a", 0, 0, 0.2847], ["Ir", "2b", 0.5, 0, 0.8486], ["In", "4c", 0.198, 0, 0.7114], ["In", "4c", 0.2994, 0, 0.4241]], "relaxed_in": "r²SCAN", "starting_structure": "a calculated one from the Open Quantum Materials Database"}, "values": {"plasma_frequency_eV": 4.12, "rms_fermi_velocity_1e5_m_per_s": 5.05, "resistivity_times_mean_free_path_1e-16_ohm_m2": 15.7, "lowest_plasma_frequency_eV": 3.89, "highest_plasma_frequency_eV": 4.3, "resistivity_times_mean_free_path_along_best_axis_1e-16_ohm_m2": 15.0, "resistivity_times_mean_free_path_along_worst_axis_1e-16_ohm_m2": 17.0}, "ground_state": {"method": "r²SCAN", "program": "dft", "energy_above_hull_meV_per_atom": 2, "magnetic_order": "none"}, "notes_on_the_results": {"notes": ["The plasma frequency is 4.30 eV along b, 4.16 along a and 3.89 along c, with a root mean square of 4.12. On their own k-mesh, these sums have 0.55 states per eV and atom at the Fermi level.", "The resistivity times λ is 15.0 × 10⁻¹⁶ Ω m² along a, 15.2 along b and 17.0 along c, with a harmonic mean of 15.7."]}, "run_times": {"this_property": ["r²SCAN single point with band energies (8 atoms, 320 k-points, bands at 90 k-points): 27 s on 4 vCPUs (AMD EPYC).", "r²SCAN single point with band energies, 4 runs (8 atoms, 320 k-points): from 16 s (bands at 228 k-points) to 23 s (bands at 320 k-points) on 16 vCPUs (AMD EPYC), summing to 77 s.", "BoltzTraP2, band interpolation and Boltzmann transport, 3 runs (8 atoms, 5 bands): from 3 s (90 irreducible k-points) to 5 s (560 irreducible k-points) on 4 vCPUs (AMD EPYC), summing to 12 s.", "Together these used 23 vCPU-minutes."]}}